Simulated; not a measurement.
{"formula": "CsCu2TcBr8", "space_group": "C2/m", "property": "magnetic ground state among collinear orders", "method": {"name": "r²SCAN+U+rVV10 (U = 3 eV on Cu)", "program": "dft", "known_error": "It can choose the wrong order, or give one to a crystal that really has none, and on three antiferromagnets of divalent Cu in our tests, r²SCAN with a U made the strongest coupling 1.3 to 1.9 times the measured one. Its competing phases and elements may have used any of our builds. Put on one zero, their energies agreed within 0.13 meV per atom in nine of ten, but about one magnetic run in fifty ended in another state."}, "notes": ["The moments are spins alone, and a site's is that within a sphere whose radius is about 0.4 of its atom's shortest bond. That holds only a third to three quarters of a 4d or 5d ion's spin.", "A label such as Br2 counts that element's sites, in the structure's order."], "caution": "Some of these results are doubtful; see the notes after them.", "structure": {"cell": {"a": 10.689, "b": 7.173, "c": 9.607, "beta": 106.83}, "sites": [["Cs", "2a", 0, 0, 0], ["Cu", "4i", 0.3984, 0, 0.6899], ["Tc", "2c", 0, 0, 0.5], ["Br", "4i", 0.2253, 0, 0.469], ["Br", "4i", 0.3553, 0, 0.9155], ["Br", "8j", 0.0625, 0.247, 0.6946]], "relaxed_in": "r²SCAN+U+rVV10 (U = 3 eV on Cu)", "starting_structure": "a calculated one from the Alexandria database"}, "values": {"magnetic_order": "antiferromagnetic", "kind_of_order_is_decided_in_this_method": true, "net_moment_μB_per_formula_unit": 0.0, "site_moments_μB": {"Cu": [0.07, -0.07], "Tc": [2.07, -2.07], "Br2": [0.23, -0.23]}, "list_of_orders": [{"order": "the ground state's order (spins opposed in all of the Tc–Tc pairs at 6.44 Å and none at 9.61 Å)", "energy_meV_per_magnetic_atom": -17.4}, {"order": "spins opposed in half of the Tc–Tc pairs at 6.44 Å and all at 9.61 Å", "energy_meV_per_magnetic_atom": -16.1}, {"order": "parallel spins", "energy_meV_per_magnetic_atom": 0}, {"order": "spins opposed in all of the Tc–Tc pairs at 6.44 Å and all at 9.61 Å", "energy_meV_per_magnetic_atom": 17.4}]}, "ground_state": {"method": "r²SCAN+U+rVV10", "program": "dft", "energy_above_hull_meV_per_atom": 76}, "notes_on_the_results": {"notes": ["By their coarse meshes of k-points, the list's energies can be several meV off.", "Spins are opposed in all of the Tc–Tc pairs at 6.44 Å and in none at 7.17 Å. The spins form alternating (100) layers, 5.1 Å apart. With its spins parallel, the net moment is 2.00 μB per formula unit, which counts the spin outside the spheres too.", "This is the lowest state found from 11 collinear starts. The list's distances and energies, per Tc, are from rougher runs with fewer k-points, on the structure relaxed from parallel spins. With the full k-points, and relaxed only where that promised a gain, this state lies 17.0 meV per Tc below parallel spins. Relaxing this order promised next to no gain, so its structure is the one to which the parallel start relaxed. The list leaves out further states, from +18.9 up.", "The crystal has moments on Tc, which has no U, and in our tests on such compounds the gap in r²SCAN+U+rVV10 was typically a third of HSE06's."]}}